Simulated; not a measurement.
{"formula": "Ca2IrAuC", "space_group": "P4/mmm", "property": "orbital make-up of the electronic states", "method": {"name": "r²SCAN, with Löwdin's projections of the states", "program": "our DFT code", "known_error": "In our tests on 61 crystals, our DFT code and VASP agreed within 0.05 eV on a centre and 1 point on a share nine times in ten, but another choice of orbitals often changes a share by 10 to 60% of itself, and typically moves a centre by 0.1 eV, or by 0.3 for an early metal's d and 0.7 for a metal's p."}, "notes": ["Our DFT code projects the states on free atoms' orbitals, made orthogonal by Löwdin's method, and our own script averages over energy, so counts and shares are approximate.", "A shell's centre is the mean energy of the middle 80% of its filled states, over all its element's atoms, and its marks are the means around their 10% and 90% points. Its count includes its share of the bonds, so a formally empty shell has one too.", "Energies are from the Fermi level, and states are counted down to −12 eV, or −17 for C 2p. A shell may have gaps between its marks, so its centre is a mean and needn't be a level. Weight in a distant band can pull a mark far out, and the centre too.", "Densities of states are of both spins, and are converged to about 5%, except beside narrow peaks and in dips. Those at the Fermi level are averaged over about 0.1 eV, so beside a steep edge they take in its tail.", "The rest of the states lies in shells that aren't named, such as most elements' outer s, or in no orbital, as between the atoms. Most metals' empty p shells aren't projected on, so their neighbours' counts and shares take in part of that weight.", "The empty d shell of Ca is projected on for the shares, and not for the counts.", "The d shell of Ca is wide enough to take in part of the neighbours' states, so its weight at the Fermi level can be too high.", "These states are calculated without spin–orbit coupling, which would split Au 5d and Ir 5d."], "structure": {"cell": {"a": 5.123, "c": 3.807}, "sites": [["Ca", "2e", 0, 0.5, 0.5], ["Ir", "1a", 0, 0, 0], ["Au", "1c", 0.5, 0.5, 0], ["C", "1b", 0, 0, 0.5]], "relaxed_in": "r²SCAN", "starting_structure": "a calculated one from the Alexandria database"}, "values": {"filled_shells": {"Ir 5d": {"electrons_per_atom": 7.9, "centre_eV": -2.64, "lower_mark_eV": -5.2, "upper_mark_eV": -1.2}, "Au 5d": {"electrons_per_atom": 9.9, "centre_eV": -4.21, "lower_mark_eV": -4.5, "upper_mark_eV": -3.7}, "C 2p": {"electrons_per_atom": 3.6, "centre_eV": -3.46, "lower_mark_eV": -6.0, "upper_mark_eV": -0.9}}, "states_at_the_fermi_level_per_eV_per_atom": 0.29, "mean_states_per_eV_per_atom_in_ranges_from_the_fermi_level": {"−1.5 to 0 eV": 0.42, "−0.3 to 0 eV": 0.28, "0 to 0.3 eV": 0.33, "0 to 1.5 eV": 0.32}, "shares_at_the_fermi_level_percent": {"Ca 3d": 32, "Ir 5d": 21, "C 2p": 15, "Au 5d": 2, "the rest": 30}, "states_at_the_fermi_level_per_eV_per_atom_of_its_element": {"Ca 3d": 0.23, "Ir 5d": 0.3, "Au 5d": 0.028, "C 2p": 0.22}}, "ground_state": {"method": "r²SCAN", "program": "our DFT code", "energy_above_hull_meV_per_atom": 47, "magnetic_order": "none"}, "notes_on_the_results": {"notes": ["Within 1.5 eV of the Fermi level the density of states, per eV and atom and averaged over about 0.1 eV, is highest (0.63) at the lower end of that range. Within 1.5 eV of the Fermi level it is lowest (0.24) at +1.30 eV."]}, "run_times": {"this_property": ["Our DFT code, r²SCAN single point with density of states, 2 runs (5 atoms, 441 k-points, 2,873-point k-mesh for the density of states): 19 to 21 s each on 4 vCPUs (AMD EPYC).", "Of these, the runs added for the analysis of the shells (methods run: r²SCAN) used 76 vCPU-seconds.", "Of these, the runs added for the analysis of the Fermi level (methods run: r²SCAN) used 84 vCPU-seconds.", "A calculation may also rest on runs that weren't added for it."]}}